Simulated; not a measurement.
{"formula": "Cu2CdO4", "space_group": "I4_1/a", "property": "vacancy", "of": {"defect": "O vacancy", "charge": 0}, "method": {"name": "r²SCAN supercell, relaxed in a fixed cell", "program": "dft", "known_error": "In 25 pure metals the vacancy's energy was 0.3 eV from the measured one on average and up to 1.1 eV off, and O's in twelve oxides 0.8 eV and up to 1.9; no alloy or metallic compound was checked, and of magnetic compounds only two oxides, whose O vacancies were 0.3 and 0.9 eV too high."}, "notes": ["Those differ slightly, which adds to the error of any difference between the runs, and can by itself fail a check.", "It is in a supercell of 84 atoms that repeats every 10.1 Å.", "In the compound the chemical potential of O is at most its element's, and wherever it is lower, the vacancy costs less by as much.", "Only the neutral defect was calculated, though in a crystal with a gap a charged one may cost less.", "The remaining notes are on the crystal's structure and ground state.", "The gap of an oxide of Zn, Cd, In or tetravalent Sn in r²SCAN is often half the real one."], "structure": {"origin_choice": 2, "cell": {"a": 5.648, "c": 9.355}, "sites": [["Cu", "8c", 0, 0, 0], ["Cd", "4b", 0, 0.25, 0.625], ["O", "16f", 0.1422, 0.0284, 0.8251]], "relaxed_in": "r²SCAN", "starting_structure": "a calculated one from the Materials Project"}, "values": {"formation_energy_with_its_atom_put_in_its_element_eV": 1.9, "element_as": "O₂ molecules", "change_of_net_moment_muB": null}, "ground_state": {"method": "r²SCAN", "program": "dft", "energy_above_hull_meV_per_atom": 0, "magnetic_order": "none"}, "notes_on_the_results": {"notes": ["Relaxing moves the nearest atoms: 2 Cu by 0.03 Å outwards on average. The distances that shorten by 0.4 Å or more, to under 3.6 Å, are 1 Cu–O from 2.81 to 2.09 Å, 1 O–O from 3.15 to 2.74 Å and 1 O–O from 3.53 to 3.03 Å.", "It has a moment of 2.00 μB. A state with another net moment lies within 0.03 eV of this one, so its moment is unsure. The crystal's gap in r²SCAN is 0.60 eV, and the vacancy leaves 1.0 electrons in it, about 0.3 eV above the valence band.", "A learned potential (PET-OMat) gave DFT its first guess, and found no other low minimum by pushing the atoms around this vacancy. A single point with spin on the lowest form without it kept its moment, but lay higher, so that form was also relaxed with spin. As its net moment died, it was relaxed again with that held at first. That gave the lowest form. Such a search can miss a still lower form. Also relaxed: the same site from its first guess, 0.18 eV higher (its largest move is O's 0.31 Å and its highest filled level lies about 0.2 eV above the valence band). That comparison is only on the relaxation's coarser k-points."]}, "run_times": {"this_property": ["The learned potential PET-OMat, relaxations of a supercell with a vacancy (83 atoms, 1 defect position): 53 s on 16 vCPUs (Intel Xeon).", "r²SCAN relaxation in a fixed cell (83 atoms, 12 k-points, 7 steps): 6 s on one H100 GPU.", "r²SCAN relaxation in a fixed cell (83 atoms, 12 k-points, 5 steps): 58 s on 16 vCPUs (AMD EPYC).", "r²SCAN single point, 6 runs: from 23 s (14 atoms, 72 k-points) to 5.4 min (83 atoms, 12 k-points, spin-polarised) on 4 vCPUs, summing to 13 min.", "r²SCAN single point (83 atoms, 12 k-points, spin-polarised): 39 s on 16 vCPUs (AMD EPYC).", "r²SCAN relaxation in a fixed cell (83 atoms, 12 k-points, spin-polarised, 2 steps): 13 min on 16 vCPUs (Intel Xeon).", "r²SCAN relaxation in a fixed cell, 3 runs (12 k-points): from 60 s (84 atoms, 5 steps) to 8.5 min (83 atoms, spin-polarised, 8 steps) on 16 vCPUs (Intel Xeon), summing to 14 min.", "r²SCAN single point, 4 runs (83 atoms, 12 k-points, spin-polarised): 5.4 to 13 min each on 4 vCPUs (Intel Xeon), summing to 33 min.", "r²SCAN single point (83 atoms, 48 k-points, spin-polarised): 7.0 min on 16 vCPUs (Intel Xeon).", "Together these used 13 vCPU-hours and 6 s of an H100.", "Its runs, timed or not, include those on the perfect crystal, but not any shared ones behind its element's energy."]}}